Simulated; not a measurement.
{"formula": "GaAlO3", "space_group": "R32", "property": "band gap's change with temperature", "method": {"name": "the non-adiabatic theory of Allen, Heine and Cardona, with r²SCAN's electrons and harmonic phonons from displaced atoms in a supercell, and a learned potential's thermal expansion", "program": "VASP 6.6.1, with our DFT code for the Born charges, the electronic permittivity and the expansion's effect on the gap; UPET 0.3.1 for the learned potentials; phonopy 4.13.0 to test the phonons; and our own scripts for the force constants, the longest polar waves, Fröhlich's estimate and the expansion", "known_error": "In our tests on tetrahedral group IV, III–V and II–VI semiconductors, 12 slopes near 300 K were typically 12% off measurement, mostly too gentle, and 15 zero-point shifts 40% off (most against the values in Miglio et al., arXiv:2011.12765), mostly too large in size, but other crystals may err far more: in LiH the method missed nearly all of the gap's measured fall from 0 to 300 K."}, "notes": ["Each shift, and each change of the cell, is from the static crystal, whose atoms are at rest. A band edge's shift is positive upward in energy. The edges' wave vectors are the ground state's, and a real or warm crystal may order its valleys otherwise. Excitons, spin–orbit coupling and the phonons' anharmonicity are left out.", "The thermal expansion is by the quasi-harmonic approximation to first order, in the learned potential PET-OMAD, on a structure that the potential relaxed and DFT didn't. Its strains are put on the cell that is given, and DFT gives their effect on the gap.", "Such potentials' expansions are typically 10 to 20% off measurement, and sometimes far more, and they often err on which axis expands more.", "The phonons were calculated in one supercell, of 80 atoms and with one wave vector for its electrons, and interpolated to a mesh of 16×16×16, with a correction for longer polar waves.", "A broadening of the levels by 20 meV leaves the polar phonons' part of the slope unsure by about 20%, and usually too steep.", "The interpolation has the atoms' dipoles but not their quadrupoles, which overstates the piezoelectric coupling to sound, and can steepen the gap's fall by a few hundredths of a meV/K.", "Fröhlich's binding, αħω, is what the field of the polar phonons alone would give a carrier at its band edge, and is only for comparison. Its mass is the square of the mean of √m over directions and over the edge's bands, a polar phonon's energy from the edge.", "A band edge's k is in the reciprocal vectors of the cell that is given.", "The gap at 300 K is the ground state's gap plus the shift, so it has that gap's error.", "The remaining notes are on the crystal's structure and ground state.", "The gap in r²SCAN is typically 20 to 30% too narrow, by our tests."], "values": {"slope_at_300_K_meV_per_K": -0.81, "zero_point_shift_meV": -668, "shift_at_300_K_meV": -780, "change_from_0_to_300_K_meV": -112, "band_gap_at_300_K_in_r²SCAN_eV": 4.18, "by_vibrations_at_a_fixed_lattice": {"slope_at_300_K_meV_per_K": -0.56, "zero_point_shift_meV": -557, "shift_at_300_K_meV": -632}, "by_thermal_expansion": {"slope_at_300_K_meV_per_K": -0.25, "zero_point_shift_meV": -111, "shift_at_300_K_meV": -148}, "valence_edge_at_a_fixed_lattice": {"at": "a point near k = (0.14, 0.14, 0)", "slope_at_300_K_meV_per_K": 0.29, "zero_point_shift_meV": 345, "shift_at_300_K_meV": 385}, "conduction_edge_at_a_fixed_lattice": {"at": "Γ", "slope_at_300_K_meV_per_K": -0.26, "zero_point_shift_meV": -212, "shift_at_300_K_meV": -247}, "frohlich_coupling": {"hole": 4.4, "electron": 1.5}, "frohlich_binding_meV": {"hole": 394, "electron": 131}, "frohlich_mass_m_e": {"hole": 3.1, "electron": 0.34}, "mean_electronic_permittivity": 3.5, "mean_static_permittivity": 11.8, "mean_polar_phonon_meV": 90, "mean_phonon_meV": 55, "rms_displacement_along_one_axis_pm": {"O": {"0 K": 4.8, "300 K": 6.0}, "Al": {"0 K": 4.2, "300 K": 5.6}, "Ga": {"0 K": 3.4, "300 K": 5.6}}, "volume_change_in_a_learned_potential_percent": {"0 K": 0.97, "300 K": 1.3}, "axes_change_at_300_K_in_a_learned_potential_percent": {"a": 0.39, "c": 0.52}}, "measured": ["Measured on AlGaO3 (alloy, R-3c): band gap 6.45 eV (film, XPS energy-loss onset)."], "structure": {"cell": {"a": 4.876, "c": 13.212}, "sites": [["Ga", "6c", 0, 0, 0.1043], ["Al", "6c", 0, 0, 0.3971], ["O", "9d", 0.3165, 0, 0], ["O", "9e", 0.7055, 0, 0.5]], "relaxed_in": "r²SCAN", "starting_structure": "an ordered model of a disordered alloy, made by putting other elements into a structure from the Materials Project or the Crystallography Open Database and relaxing it with the learned potential PET-OMat"}, "ground_state": {"method": "r²SCAN", "program": "our DFT code", "energy_above_hull_meV_per_atom": 20, "band_gap_eV": 4.96, "magnetic_order": "none"}, "notes_on_the_results": {"notes": ["A second learned potential, PET-MAD, gives its own expansion, likewise of a structure that it relaxed, which moves the gap by −102 meV at 0 K and −135 meV at 300 K, with a slope of −0.227 meV/K.", "Halving that mesh moves the shifts at 0 and 300 K by 22 and 20 meV, and the slope by 0.02 meV/K.", "In VASP's runs for the vibrations, the gap between the wave vectors of the ground state's edges is 4.94 eV before any shift."]}, "run_times": {"this_property": ["Our DFT code, r²SCAN single point, 8 runs (10 atoms): from 7 s (100 k-points) to 8 s (432 k-points) on 4 vCPUs (AMD EPYC), summing to 59 s.", "Our DFT code, r²SCAN DFPT permittivity and Born charges with their ground state (10 atoms, 100 k-points, 100-point k-mesh for the density and further k-points of its own for the field's response): 13 s on 4 vCPUs (AMD EPYC).", "The learned potential PET-OMAD, relaxation, and quasi-harmonic phonons in supercells (10-atom unit cell): 74 s on 4 vCPUs (AMD EPYC).", "Our DFT code, r²SCAN single point with band energies, 11 runs (10 atoms, 100 k-points): from 5 s to 7 s (both of those: bands at 34 k-points) on 4 vCPUs (AMD EPYC), summing to 62 s.", "The learned potential PET-MAD, relaxation, and quasi-harmonic phonons in supercells (10-atom unit cell): 96 s on 4 vCPUs (AMD EPYC)."]}}